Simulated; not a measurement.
{"material": "amorphous SiO₂/largely crystalline HfO₂ with an oxide layer of 75% Sc and 25% Y", "family": "dipole layers between amorphous silica and largely crystalline hafnia", "design": {"dopant": "Y", "codopant": "Sc", "share": 75}, "added_cations_1e14_per_cm2": {"Sc": 5.44, "Y": 1.81}, "method": "Learned potentials made this structure. NEP89 quenched the two films, and PET-MAD relaxed them, and then, with every mass set to 25 u, melted the middle of the stack at 5000 K, held it at 3200 K for 4.5 ps, cooled it to 1400 K in 9 ps and then to 100 K, and relaxed it. r²SCAN at 500 eV (PAW, Γ point, dipole correction) then relaxed it for up to 12 steps, towards 0.12 eV/Å. Atoms tagged 0 stayed where the potentials put them, and those tagged 2 moved as one body. The undoped stacks' and crystalline oxides' values were calculated beforehand in the DFT code, with the same PAW files. A threshold shift is the vacuum step of a blank, which is the same stack with a layer of HfO₂, less this stack's.", "check_against_measurements": "This method missed its check: for six elements, differences between mean shifts were 0.32 V off, where 0.25 was allowed and predicting no change gives 0.44. That supports a large change's direction, and not its size. The other quantities are unchecked. Measured with Sc alone, in other stacks: −0.05 V for a whole film of its oxide, with fixed charge taken out (Adachi et al., ECS Transactions 11(4), 157, 2007). Measured with Y alone, in other stacks: −0.14 V for 0.1 nm of its oxide, and −0.22 V for 0.7 nm (Zheng et al., IEEE Transactions on Electron Devices, 2022).", "limits": "There is no silicon channel, gate metal or fixed charge, and the layer was put at the interface by hand. The potentials have no explicit long-range electrostatics. PET-MAD's energies favour large dipoles more than r²SCAN's do, so it probably exaggerates differences between layers. The slab's free faces can set its gap. The melt's height is fixed by an assumed volume for each oxide, which the added thickness mostly repeats.", "note": "This is one small glass. Its step scatters from glass to glass by 0.6 to 1.2 V, depending on the layer, so only the mean of many is a prediction. A state's shares are as the DFT code divides it among the atoms, and another division would give other shares.", "zero_of_the_shifts": "The blank only adds HfO₂ to HfO₂, which should shift nothing, yet its vacuum step lies 0.26 ± 0.05 V from that of the stack with no layer, for an unknown cause. So the zero of these shifts is unsure by about that much, and those from the blank were mostly more negative than the measured ones. This layer's mean shift is negative from the blank and positive from the stack with no layer, so the calculation doesn't show which way it moves a threshold.", "threshold_shift_of_all_cells_V": {"mean": -0.136, "standard_error": 0.066, "cells": 128, "mean_from_the_stack_with_no_layer": 0.129}, "r2SCAN": {"vacuum_step_hafnia_less_silica_eV": -1.023, "slab_gap_eV": 4.242, "highest_filled_state_shares": {"Si": 0.02, "O": 0.95, "Hf": 0.01, "Y": 0.0, "Sc": 0.02}, "lowest_empty_state_shares": {"Si": 0.03, "O": 0.27, "Hf": 0.02, "Y": 0.01, "Sc": 0.67}, "threshold_shift_V": -0.582, "largest_force_left_eV_per_angstrom": 0.084, "dopants": {"Sc": {"effective_coordination_number": 4.9, "oxygen_bond_angstrom": 2.056, "share_of_its_oxygens_on_Si": 0.59, "share_of_its_oxygens_on_Hf": 0.41}, "Y": {"effective_coordination_number": 6.37, "oxygen_bond_angstrom": 2.321, "share_of_its_oxygens_on_Si": 0.57, "share_of_its_oxygens_on_Hf": 0.57}}, "Si_O_Si_bridges": 38, "oxygens_on_one_Si": 20, "O_O_bonds": 0}, "structure_from_the_learned_potentials": {"cell_angstrom": [10.5, 10.5, 29.0], "elements": "Si Si O O Si O O Si O Si Si Si O O O O Si Si O O O O Si O O O O O Si O Si O O O O O Si O Si O Si O O O O O O O O O Si O Si Si Si Si O Si O O O O O Si Si O O O O O O Si O Hf O Hf O O O O O O O O O Hf O Hf Hf O O O O O O Hf Hf O Hf Hf O O O O O O Hf Hf O Hf Hf Hf O O Hf O Hf O O Hf O Hf O O Hf Hf O Hf O O O O O O Hf O O O O Hf O Hf O O O Y Y Sc O O O O O Sc Sc O O O Sc Sc Sc O O O", "tags": "01100001000110100010110101011010010101101011100000010111000111101101010122212111112121121221121211112112222111212221222222221211222111221122111111111111111111111111", "positions_angstrom": [[4.136, 7.156, 6.387], [8.321, 10.246, 16.47], [7.359, 3.112, 11.17], [8.192, 3.64, 8.705], [0.783, 10.255, 6.038], [3.46, 0.611, 9.071], [5.888, 6.121, 8.605], [4.054, 5.439, 16.477], [10.328, 5.417, 7.983], [1.398, 2.364, 6.532], [1.23, 7.497, 5.958], [6.074, 7.824, 11.864], [7.468, 7.547, 11.049], [1.045, 3.868, 6.108], [1.922, 3.864, 9.729], [9.166, 0.664, 8.904], [3.33, 0.616, 7.463], [4.938, 7.411, 9.002], [2.573, 6.078, 16.464], [4.761, 0.127, 6.924], [5.484, 1.734, 12.432], [9.221, 10.205, 17.87], [5.347, 4.935, 7.583], [3.129, 0.304, 11.746], [4.253, 4.158, 8.492], [5.776, 9.206, 12.597], [7.31, 9.97, 7.14], [1.062, 6.505, 10.141], [8.882, 6.864, 10.862], [4.71, 5.647, 6.267], [8.508, 3.664, 10.249], [0.608, 2.029, 7.913], [0.932, 1.259, 5.403], [1.049, 0.559, 10.099], [3.703, 7.352, 7.945], [3.42, 6.069, 9.949], [5.804, 9.42, 7.208], [3.983, 3.93, 11.285], [10.038, 6.417, 13.574], [8.168, 1.87, 6.758], [10.5, 1.482, 9.314], [9.794, 10.191, 6.635], [7.052, 5.607, 19.235], [7.932, 2.372, 13.582], [2.454, 8.751, 10.22], [0.265, 6.257, 5.514], [1.03, 7.616, 7.587], [5.348, 8.243, 6.14], [2.071, 10.156, 7.057], [5.714, 8.797, 8.712], [7.937, 3.423, 7.131], [9.921, 2.737, 10.306], [8.584, 0.428, 7.382], [2.556, 10.409, 10.289], [3.413, 4.427, 9.843], [2.464, 7.185, 10.736], [6.418, 3.913, 6.955], [10.377, 4.962, 6.421], [2.784, 7.264, 5.53], [4.962, 7.622, 10.664], [9.741, 7.226, 12.201], [9.041, 5.149, 10.77], [0.368, 5.104, 13.114], [0.256, 6.779, 8.752], [6.65, 2.786, 12.636], [5.99, 6.643, 12.967], [2.973, 2.084, 6.834], [9.415, 7.421, 9.423], [0.846, 8.879, 5.187], [1.377, 2.739, 12.408], [8.918, 4.305, 6.176], [8.293, 2.652, 15.143], [3.622, 0.282, 23.749], [10.242, 7.279, 22.285], [6.108, 2.03, 21.985], [9.047, 5.567, 19.397], [6.106, 5.529, 21.992], [4.913, 7.243, 20.165], [4.504, 1.698, 17.924], [9.975, 3.885, 20.224], [4.683, 5.914, 17.957], [10.027, 5.721, 17.513], [0.857, 9.028, 21.993], [6.06, 4.143, 13.288], [0.854, 5.53, 21.998], [3.414, 8.868, 19.704], [8.599, 1.204, 15.823], [2.329, 2.03, 23.377], [3.338, 2.224, 16.0], [8.87, 3.778, 23.754], [8.831, 2.035, 21.789], [9.915, 7.302, 20.191], [9.974, 0.244, 20.143], [3.584, 2.037, 21.793], [7.168, 1.672, 19.022], [10.242, 3.78, 22.282], [3.463, 2.141, 19.665], [0.306, 7.193, 14.797], [8.948, 7.082, 16.325], [5.872, 0.17, 18.498], [6.107, 9.029, 21.99], [7.003, 6.571, 16.486], [2.39, 7.181, 19.546], [3.582, 9.028, 21.796], [3.62, 3.779, 23.751], [8.828, 5.529, 21.797], [2.328, 5.528, 23.382], [6.269, 7.341, 18.437], [4.761, 5.948, 15.135], [8.925, 9.008, 19.654], [2.328, 9.028, 23.38], [0.904, 0.168, 17.994], [8.87, 0.282, 23.744], [8.869, 7.279, 23.755], [7.577, 9.028, 23.378], [8.393, 7.577, 18.245], [10.245, 0.28, 22.276], [6.429, 3.778, 23.803], [3.579, 5.529, 21.795], [7.579, 2.03, 23.374], [3.619, 7.279, 23.75], [4.995, 0.28, 22.279], [6.432, 0.281, 23.803], [1.179, 3.778, 23.809], [3.461, 5.53, 19.687], [7.577, 5.528, 23.38], [3.761, 1.162, 14.378], [9.092, 2.147, 19.565], [1.182, 0.28, 23.803], [1.179, 7.282, 23.813], [6.429, 7.28, 23.806], [6.955, 9.144, 19.454], [4.722, 0.3, 20.201], [2.303, 0.17, 19.434], [4.991, 3.779, 22.278], [8.831, 9.026, 21.795], [4.858, 3.687, 20.056], [3.153, 3.703, 14.062], [0.857, 2.031, 21.99], [4.992, 7.277, 22.279], [0.114, 2.037, 18.234], [1.936, 7.84, 15.793], [8.572, 3.696, 18.248], [1.67, 3.332, 16.137], [7.158, 3.598, 15.836], [4.128, 5.454, 12.996], [6.352, 3.677, 18.085], [10.498, 3.741, 17.162], [9.744, 3.412, 15.269], [1.095, 8.776, 17.283], [2.594, 6.89, 12.285], [6.746, 10.163, 16.776], [3.131, 8.764, 14.633], [0.731, 4.133, 11.227], [6.701, 5.481, 14.671], [4.406, 3.87, 16.656], [8.832, 8.955, 15.662], [2.434, 3.823, 19.264], [3.535, 2.28, 12.565], [4.144, 9.939, 13.398], [1.094, 3.557, 14.197], [4.684, 8.892, 18.156], [8.666, 6.096, 14.418], [2.142, 0.801, 16.68]]}, "structure_after_r2SCAN": {"cell_angstrom": [10.5, 10.5, 29.0], "elements": "Si Si O O Si O O Si O Si Si Si O O O O Si Si O O O O Si O O O O O Si O Si O O O O O Si O Si O Si O O O O O O O O O Si O Si Si Si Si O Si O O O O O Si Si O O O O O O Si O Hf O Hf O O O O O O O O O Hf O Hf Hf O O O O O O Hf Hf O Hf Hf O O O O O O Hf Hf O Hf Hf Hf O O Hf O Hf O O Hf O Hf O O Hf Hf O Hf O O O O O O Hf O O O O Hf O Hf O O O Y Y Sc O O O O O Sc Sc O O O Sc Sc Sc O O O", "tags": "01100001000110100010110101011010010101101011100000010111000111101101010122212111112121121221121211112112222111212221222222221211222111221122111111111111111111111111", "positions_angstrom": [[4.136, 7.156, 6.387], [8.473, 10.292, 16.318], [7.335, 3.161, 11.127], [8.192, 3.64, 8.705], [0.783, 10.255, 6.038], [3.46, 0.611, 9.071], [5.888, 6.121, 8.605], [4.154, 5.595, 16.366], [10.328, 5.417, 7.983], [1.398, 2.364, 6.532], [1.23, 7.497, 5.958], [6.135, 7.85, 11.805], [7.486, 7.596, 10.932], [1.045, 3.868, 6.108], [1.916, 3.891, 9.664], [9.166, 0.664, 8.904], [3.33, 0.616, 7.463], [4.938, 7.411, 9.002], [2.676, 6.237, 16.37], [4.761, 0.127, 6.924], [5.516, 1.698, 12.378], [9.38, 10.27, 17.706], [5.347, 4.935, 7.583], [3.159, 0.328, 11.722], [4.253, 4.158, 8.492], [5.898, 9.232, 12.543], [7.31, 9.97, 7.14], [1.055, 6.507, 10.141], [8.895, 6.901, 10.804], [4.71, 5.647, 6.267], [8.514, 3.689, 10.239], [0.608, 2.029, 7.913], [0.932, 1.259, 5.403], [1.047, 0.566, 10.102], [3.703, 7.352, 7.945], [3.412, 6.092, 9.953], [5.804, 9.42, 7.208], [3.995, 3.943, 11.232], [10.111, 6.479, 13.474], [8.168, 1.87, 6.758], [10.496, 1.487, 9.313], [9.794, 10.191, 6.635], [7.186, 5.764, 19.118], [7.969, 2.398, 13.49], [2.449, 8.764, 10.209], [0.265, 6.257, 5.514], [1.03, 7.616, 7.587], [5.348, 8.243, 6.14], [2.071, 10.156, 7.057], [5.714, 8.797, 8.712], [7.937, 3.423, 7.131], [9.92, 2.751, 10.301], [8.584, 0.428, 7.382], [2.555, 10.419, 10.285], [3.4, 4.45, 9.815], [2.45, 7.206, 10.741], [6.418, 3.913, 6.955], [10.377, 4.962, 6.421], [2.784, 7.264, 5.53], [4.961, 7.628, 10.666], [9.764, 7.296, 12.12], [9.043, 5.184, 10.734], [0.415, 5.153, 13.014], [0.256, 6.779, 8.752], [6.652, 2.788, 12.59], [6.106, 6.633, 12.861], [2.973, 2.084, 6.834], [9.426, 7.456, 9.368], [0.846, 8.879, 5.187], [1.428, 2.785, 12.338], [8.918, 4.305, 6.176], [8.374, 2.7, 15.035], [3.807, 0.41, 23.586], [10.427, 7.408, 22.122], [6.293, 2.159, 21.822], [9.177, 5.698, 19.277], [6.29, 5.658, 21.83], [5.071, 7.382, 20.011], [4.664, 1.831, 17.763], [10.149, 4.014, 20.058], [4.811, 6.082, 17.818], [10.155, 5.843, 17.378], [1.042, 9.156, 21.83], [6.043, 4.125, 13.261], [1.039, 5.659, 21.836], [3.563, 8.996, 19.555], [8.725, 1.254, 15.682], [2.514, 2.159, 23.214], [3.44, 2.4, 15.892], [9.055, 3.907, 23.591], [9.016, 2.164, 21.627], [10.07, 7.432, 20.025], [10.137, 0.369, 19.974], [3.769, 2.165, 21.63], [7.319, 1.782, 18.847], [10.426, 3.908, 22.119], [3.632, 2.254, 19.517], [0.404, 7.26, 14.668], [9.054, 7.152, 16.192], [6.023, 0.298, 18.325], [6.292, 9.157, 21.827], [7.111, 6.62, 16.362], [2.544, 7.308, 19.431], [3.767, 9.156, 21.634], [3.805, 3.908, 23.589], [9.013, 5.657, 21.634], [2.513, 5.657, 23.219], [6.405, 7.484, 18.287], [4.846, 6.062, 15.004], [9.066, 9.131, 19.496], [2.512, 9.157, 23.218], [1.033, 0.296, 17.899], [9.055, 0.411, 23.581], [9.054, 7.408, 23.592], [7.762, 9.156, 23.215], [8.518, 7.703, 18.083], [10.43, 0.408, 22.114], [6.614, 3.907, 23.64], [3.764, 5.657, 21.632], [7.764, 2.159, 23.211], [3.804, 7.407, 23.587], [5.18, 0.409, 22.116], [6.616, 0.41, 23.64], [1.364, 3.906, 23.646], [3.606, 5.66, 19.542], [7.762, 5.657, 23.217], [3.819, 1.271, 14.314], [9.217, 2.278, 19.428], [1.367, 0.409, 23.64], [1.364, 7.41, 23.65], [6.614, 7.409, 23.643], [7.105, 9.286, 19.311], [4.901, 0.431, 20.037], [2.458, 0.301, 19.321], [5.176, 3.908, 22.115], [9.016, 9.154, 21.632], [5.033, 3.811, 19.902], [3.208, 3.776, 13.98], [1.042, 2.16, 21.827], [5.176, 7.406, 22.116], [0.187, 2.147, 18.07], [2.039, 7.965, 15.638], [8.681, 3.851, 18.147], [1.755, 3.497, 16.04], [7.247, 3.636, 15.739], [4.195, 5.501, 12.903], [6.474, 3.826, 17.965], [10.585, 3.867, 17.045], [9.812, 3.48, 15.15], [1.288, 8.925, 17.146], [2.585, 6.911, 12.286], [6.9, 10.178, 16.634], [3.287, 8.882, 14.529], [0.739, 4.173, 11.164], [6.78, 5.529, 14.571], [4.506, 4.032, 16.565], [8.986, 9.016, 15.492], [2.603, 3.939, 19.147], [3.552, 2.327, 12.509], [4.314, 10.076, 13.334], [1.139, 3.615, 14.113], [4.823, 9.026, 18.006], [8.75, 6.128, 14.308], [2.251, 1.001, 16.617]]}, "run_times": ["melt and quench of 2 cells with the learned potential PET-MAD, 64 runs (164 atoms): 3,015 to 5,520 s each on 4 vCPUs (AMD EPYC, Intel Xeon).", "r²SCAN relaxation, 128 runs (164 atoms): 101 to 997 s each on 16 vCPUs (AMD EPYC, Intel Xeon).", "HSE06 single point, 4 runs (164 atoms): 421 to 898 s each on 16 vCPUs (AMD EPYC, Intel Xeon)."]}